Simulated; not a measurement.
{"formula": "La(OH)Br2", "space_group": "P2_1/m", "property": "relaxed structure and formation energy", "method": {"name": "r²SCAN+rVV10", "program": "dft"}, "notes": ["The hull is built from a list of measured and predicted phases of these elements, in the same method. Most of those were relaxed by a learned potential and then loosely by DFT, which in a few left the potential's cell as it was.", "The formation energy leaves out zero-point energy, which matters with so much hydrogen.", "A label such as Br1 counts that element's sites, in the structure's order.", "Our list of phases has no other structure of this formula, so none was compared.", "The gap in r²SCAN+rVV10 is typically 20 to 30% too narrow, by our tests."], "caution": "Some of these results are doubtful; see the notes after them.", "values": {"formation_energy_eV_per_atom": -2.241, "energy_above_hull_meV_per_atom": 31, "cohesive_energy_eV_per_atom": 4.72, "band_gap_eV": 3.89, "gap_is_direct": false, "least_direct_gap_eV": 4.14, "density_g_per_cm3": 5.08, "volume_Å3_per_atom": 20.64, "magnetic_order": "none", "dimensions_of_bonding": 3, "is_polar": false, "nearest_neighbours_Å": {"O–H": 0.97, "La–O": 2.33, "H–Br": 2.34, "O–Br": 3.14}, "neighbours": {"La": "2 O at 2.33 Å (122° apart) and 7 Br at 3.17 to 3.36 Å", "O": "1 H at 0.97 Å and 2 La at 2.33 Å (La–O–La 122°)", "H": "1 O at 0.97 Å, facing 1 Br at 2.34 Å (O–H···Br 175°)", "Br1": "1 H at 2.34 Å (bonded to another atom) and 3 La (2 at 3.17 and 1 at 3.18 Å)", "Br2": "1 O at 3.14 Å and 4 La (2 at 3.20, 1 at 3.30 and 1 at 3.36 Å)"}, "lowest_mixture_of_other_formulas": [{"formula": "La(OH)2Br", "space_group": "P2_1/m", "share_of_atoms": 0.6, "formation_energy_eV_per_atom": -2.253, "structure_is_by_analogy": true}, {"formula": "LaBr3", "space_group": "P6_3/m", "share_of_atoms": 0.4, "formation_energy_eV_per_atom": -2.301, "structure_is_from": "the Materials Project"}], "energy_above_that_mixture_meV_per_atom": 31}, "structure": {"cell": {"a": 6.059, "b": 4.074, "c": 9.103, "beta": 113.26}, "sites": [["La", "2e", -0.0881, 0.25, 0.2292], ["O", "2e", 0.8867, 0.25, 0.7246], ["H", "2e", 0.712, 0.25, 0.6788], ["Br", "2e", 0.2928, 0.25, 0.5896], ["Br", "2e", 0.308, 0.25, 0.064]], "relaxed_in": "r²SCAN+rVV10", "before_relaxation": {"source": "a calculated one from the Alexandria database", "space_group": "P2_1/m", "cell": {"a": 6.744, "b": 4.041, "c": 9.209, "beta": 110.4}, "sites": [["La", "2e", 0.0123, 0.25, 0.2492], ["O", "2e", 0.7985, 0.25, 0.7007], ["H", "2e", 0.6479, 0.25, 0.6884], ["Br", "2e", 0.2482, 0.25, 0.6182], ["Br", "2e", 0.2488, 0.25, 0.0117]]}}, "notes_on_the_results": {"notes": ["DFT reaches this structure both by itself and after a learned potential has taken the relaxation's first steps. No distortion of lower symmetry was looked for, except any that an order of spins or orbitals brings, so the crystal may be unstable against one.", "The crystal's relaxation moved far from the starting structure.", "Through its 2 O and 7 Br, La shares faces with 2 La, edges with 6 La, and corners with 2 La.", "The crystal's strongest bonds, judged by their lengths, formed layers before its relaxation, and now form a three-dimensional network. A bond that joins them, La–Br, has shortened from 4.84 to 3.36 Å.", "The formation energy is relative to double hcp La, O₂ molecules, H₂ molecules and solid Br₂.", "No moments survive from a start with parallel spins.", "The band gap is indirect, from Γ to the zone-boundary point k = (0.5, 0, 0). The least direct gap lies at Γ. Here k is in the reciprocal axes of the conventional cell."], "on_the_method": {"known_error": "On compounds with a large volume per atom in our tests, it missed measured formation enthalpies by 0.06 eV per atom and volumes by 1.7% on average. Its competing phases and elements may have used any of our builds. Put on one zero, their energies agreed within 0.13 meV per atom in nine of ten, but about one magnetic run in fifty ended in another state."}}, "run_times": {"relaxation_and_ground_state": ["The learned potential PET-MAD, first guess at the structure, which DFT may not use (10 atoms): 10 s on 4 vCPUs (Intel Xeon).", "r²SCAN+rVV10 single point, 2 runs (10 atoms, spin-polarised): 10 s (36 k-points) and 11 s (50 k-points) on 4 vCPUs (Intel Xeon).", "r²SCAN+rVV10 single point (10 atoms, 200 k-points): 7 s on 16 vCPUs (Intel Xeon).", "r²SCAN+rVV10 relaxation, 4 runs (10 atoms, 50 k-points): from 4 s (2 steps) to 17 s (15 steps) on 16 vCPUs (AMD EPYC), summing to 42 s.", "r²SCAN+rVV10 relaxation, 2 runs (10 atoms): 13 s (32 k-points, 7 steps) and 14 s (36 k-points, 6 steps) on 4 vCPUs.", "r²SCAN+rVV10 single point with band energies (10 atoms, 50 k-points, bands at 112 k-points): 8 s on 16 vCPUs (AMD EPYC).", "r²SCAN+rVV10 single point with band energies (10 atoms, 50 k-points, bands at 10 k-points): 16 s on 4 vCPUs (Intel Xeon).", "Together these used 20 vCPU-minutes."]}}